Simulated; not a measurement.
{"formula": "BaMnBr4", "space_group": "I4_1/amd", "property": "altermagnetism and spin splitting", "method": {"name": "r²SCAN+U+rVV10 (U = 1.7 eV on Mn)", "program": "dft", "known_error": "Its classing of a given order agreed with a second analysis for all 137 antiferromagnets in our tests, so it is as sure as the calculated order and structure."}, "notes": ["The remaining notes are on the crystal's structure and ground state.", "In our tests on five chlorides and bromides, the gap in r²SCAN with a U was up to 1.5 eV too narrow.", "r²SCAN+U+rVV10 can choose the wrong magnetic order, or give one to a crystal that really has none."], "values": {"is_altermagnet": false, "largest_spin_moment_within_a_sphere_μB": 4.42}, "structure": {"origin_choice": 2, "cell": {"a": 10.17, "c": 8.871}, "sites": [["Ba", "4a", 0, 0.75, 0.125], ["Mn", "4b", 0, 0.25, 0.375], ["Br", "16h", 0, 0.0642, 0.1905]], "relaxed_in": "r²SCAN+U+rVV10 (U = 1.7 eV on Mn)", "starting_structure": "a calculated one from the Alexandria database"}, "ground_state": {"method": "r²SCAN+U+rVV10", "program": "dft", "energy_above_hull_meV_per_atom": 90, "magnetic_order": "antiferromagnetic"}, "notes_on_the_results": {"notes": ["In the calculated order, spins are opposed in all of the Mn–Mn pairs at 5.55 Å. The real crystal's pattern can be another.", "It isn't an altermagnet, since an inversion takes one spin's atoms to the other's, which makes the two spins' bands the same at every k-point. None of the orders that were searched is one."]}}